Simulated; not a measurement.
{"formula": "LaCu3Al5", "space_group": "Cmcm", "property": "orbital make-up of the electronic states", "method": {"name": "r²SCAN, with Löwdin's projections of the states", "program": "our DFT code", "known_error": "In our tests on 61 crystals, our DFT code and VASP agreed within 0.05 eV on a centre and 1 point on a share nine times in ten, but another choice of orbitals often changes a share by 10 to 60% of itself, and typically moves a centre by 0.1 eV, or by 0.3 for an early metal's d and 0.7 for a metal's p."}, "notes": ["Our DFT code projects the states on free atoms' orbitals, made orthogonal by Löwdin's method, and our own script averages over energy, so counts and shares are approximate.", "A shell's centre is the mean energy of the middle 80% of its filled states, over all its element's atoms, and its marks are the means around their 10% and 90% points. Its count includes its share of the bonds, so a formally empty shell has one too.", "Energies are from the Fermi level, and states are counted down to −12 eV, or −17 for La 5d and Al 3p. A shell may have gaps between its marks, so its centre is a mean and needn't be a level. Weight in a distant band can pull a mark far out, and the centre too.", "Densities of states are of both spins, and are converged to about 5%, except beside narrow peaks and in dips. Those at the Fermi level are averaged over about 0.1 eV, so beside a steep edge they take in its tail.", "The rest of the states lies in shells that aren't named, such as most elements' outer s, or in no orbital, as between the atoms. Most metals' empty p shells aren't projected on, so their neighbours' counts and shares take in part of that weight.", "The d shell of La is wide enough to take in part of the neighbours' states, so its weight in the filled states and at the Fermi level can be too high.", "The f shell of La is empty in the free atom, so its count is mixed in from other states, and its weight in the filled states and at the Fermi level depends much on the projection."], "structure": {"cell": {"a": 3.981, "b": 12.491, "c": 12.48}, "sites": [["La", "4c", 0, 0.1611, 0.25], ["Cu", "4c", 0, 0.874, 0.25], ["Cu", "8f", 0, 0.3898, 0.5425], ["Al", "4a", 0, 0, 0], ["Al", "8f", 0, 0.1994, 0.5651], ["Al", "8f", 0, 0.4428, 0.1489]], "relaxed_in": "r²SCAN", "starting_structure": "a calculated one from the Alexandria database"}, "values": {"filled_shells": {"La 5d": {"electrons_per_atom": 2.1, "centre_eV": -2.08, "lower_mark_eV": -5.6, "upper_mark_eV": -0.3}, "La 4f": {"electrons_per_atom": 0.2, "centre_eV": -1.58, "lower_mark_eV": -4.4, "upper_mark_eV": -0.2}, "Cu 3d": {"electrons_per_atom": 9.7, "centre_eV": -4.02, "lower_mark_eV": -4.9, "upper_mark_eV": -3.1}, "Al 3p": {"electrons_per_atom": 2.4, "centre_eV": -3.68, "lower_mark_eV": -7.9, "upper_mark_eV": -0.8}}, "states_at_the_fermi_level_per_eV_per_atom": 0.21, "mean_states_per_eV_per_atom_in_ranges_from_the_fermi_level": {"−1.5 to 0 eV": 0.37, "−0.3 to 0 eV": 0.26, "0 to 0.3 eV": 0.19, "0 to 1.5 eV": 0.37}, "shares_at_the_fermi_level_percent": {"Al 3p": 44, "La 5d": 27, "Cu 3d": 6, "La 4f": 4, "the rest": 19}, "states_at_the_fermi_level_per_eV_per_atom_of_its_element": {"La 5d": 0.51, "La 4f": 0.068, "Cu 3d": 0.037, "Al 3p": 0.16}}, "ground_state": {"method": "r²SCAN", "program": "our DFT code", "energy_above_hull_meV_per_atom": 51, "magnetic_order": "none"}, "notes_on_the_results": {"notes": ["Within 1.5 eV of the Fermi level the density of states, per eV and atom and averaged over about 0.1 eV, is highest (0.71) at the upper end of that range. Within 1.5 eV of the Fermi level it is lowest (0.18) at +0.10 eV."]}, "run_times": {"this_property": ["Our DFT code, r²SCAN single point with density of states (18 atoms, 243 k-points, 1,734-point k-mesh for the density of states): 45 s on 16 vCPUs (AMD EPYC)."]}}